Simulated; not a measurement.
{"step": "Ir(C2H4)2(acac)* → Ir(C2H4)(acac)* + C2H4*", "covered_by": "NH*, 14 in the cell, or 7.7 a nm²", "abbreviations": {"acac": "acetylacetonate, C5H7O2"}, "face": "Ir(211)", "about": "Part of a network of reactions for the thermal atomic layer deposition of Ir on itself. The slab was cut from the crystal at rev-vdW-DF2's lattice (a = 3.859 Å), and is 8.5 Å thick, with its lowest 50% of atoms held. It has (111) terraces three atoms wide, between (100) steps. In rev-vdW-DF2's tests of this slab with Cl, CO and an adatom, a finer k-mesh than the energies' moved an energy of adsorption by up to 0.008 eV (0.4%), a wider cell (where the site was the same) by 0.009 eV (0.5%), and more held layers by 0.02 eV (1.2%), where the percentages are of those energies' mean size.", "method": "Plane-wave PAW DFT in our DFT code. rev-vdW-DF2 made the structures and vibrations, from starts that learned potentials proposed, and r²SCAN+rVV10, optB88-vdW and RPBE are single points on those structures. optB88-vdW is close kin to rev-vdW-DF2, so their agreement shows little. RPBE has no dispersion, so it binds large fragments too weakly, to the slab and to each other. A star marks what is adsorbed. Energies are electronic, with no zero-point energy unless they say so. PET-MAD ran with D3 dispersion. The slab is Ir120, with its lowest 60 atoms held, in a cell of 1.82 nm² by 27.5 Å, with a dipole correction. Its k-mesh is 2×2 shifted for structures and 2×2 shifted for energies, which are extrapolated from a Gaussian smearing of 0.2 eV. Each energy had a search for lower electronic states. rev-vdW-DF2's also tested for a magnet, and the other methods have spin only where it found one. In a bond or a structure the slab's atoms are marked (s) and the layer's (l), and z is from the slab's highest atom under the layer alone. Atoms count as bonded within 1.22 times the sum of their covalent radii plus 0.1 Å, and hollows of different stacking aren't told apart. Wavenumbers are with the slab held still, so by the reduced mass the stretch of a bond to one of its atoms is too low, by up to about half where that atom is much the lighter. The layer is held still too, so the stretch of a heavy atom's bond to one of its light atoms can be several times too low. The layer's copies are spectators, and whatever the equation names is added to them. Every structure has that same count, which stay whole on the slab but are arranged anew, and its energy is taken against the layer alone, as its own search arranged it, which needn't be the lowest way. What is added can squeeze the spectators into the rest of a small cell, which can cost more than on a wide face at this coverage. Only a metal atom that is added, bare or in a complex, may bond to spectators, and not if one of its ligands is their like. Any other bond to one counts as another species, and so as another step. Whether such a layer would form, or last at a process's temperature, isn't tested here. Each reactant and product is at its lowest found, in a cell of its own with the whole layer. But Ir(C2H4)2(acac)* was sought by landing the free molecule, so a lower form may lie behind a barrier. A path may pass through such a form, and the values still count from the given one.", "the_layer_alone_in_rev-vdW-DF2": {"copies_by_their_bonds": {"N to 2 Ir": 7, "N to 3 Ir": 7}}, "search": "The learned potential PET-MAD began 32 scans, tried tops in 176 further arrangements of the spectators, and refined the lowest. Another search began from a low pose of Ir(C2H4)2(acac)* that DFT had relaxed. DFT tried only the lowest few paths, and a lower one may exist. Moves between sites, of the spectators too, are taken to be faster than the step.", "known_errors": ["Against 15 barriers of small molecules on Ru, Rh, Ir and NiAl, derived from measurements (three are those of functionals that match molecular beams, one of them RPBE), the mean absolute error was 0.41 eV (46% of the mean size) in rev-vdW-DF2, 0.50 (55%) in r²SCAN+rVV10, 0.35 (39%) in optB88-vdW and 0.16 (18%) in RPBE. On average rev-vdW-DF2 put the 7 from the gas 0.56 eV (77%) too low, the 5 splittings on the surface 0.29 eV (31%) too low and the 3 recombinations 0.28 eV (22%) too high. In rev-vdW-DF2, 29 differences between them of over 0.2 eV (0.87 on average) were 58% off, and 86% had the right sign. So rev-vdW-DF2 missed our pass mark (0.2 eV and 25%, with differences under 50% off and 85% right in sign). RPBE met it. Trends between faces are barely tested. No measured case had a halogen, a precursor or a large ligand, or was on Mo or a silicide.", "In all 26 whole reactions that were checked against tabulated enthalpies (of metal halides, carbonyls and RuO₄), all four methods put the way from the gaseous precursor to the film too far uphill, by a mean 1.6 to 1.9 eV a molecule (47% to 57% of the mean size). Their spread doesn't show this error, and how it's shared among the steps is unknown.", "That check is of clean faces. Among spectators only two values were checked, water's binding among O on Ru and CO's barrier to burning among O on Rh (with 0.44 of a layer, against the measured 0.5), and the mean absolute error was 0.18 eV (20% of the mean size) in rev-vdW-DF2, 0.33 (37%) in r²SCAN+rVV10, 0.18 (21%) in optB88-vdW and 0.27 (30%) in RPBE. These are too few for a pass.", "A lower arrangement may exist. A fragment that is no step's reactant has seldom had such a start.", "Of 161 random states and tops on covered faces, a search twice as long from another seed found one lower by over 0.1 eV for 29 (18%), by 1.12 eV at most, and only a higher one for 25. It found one for 1 of the 2 that had none.", "In 14 random cases with no spin in the narrower cells, VASP's r²SCAN+rVV10 gave the saddles' heights over their two ends within 0.008 eV of this program's on average (1.0% of their mean size), and 0.04 eV at worst."], "outcome": "The top is a saddle that was converged on DFT's forces, with a negative curvature along its mode. DFT relaxations from its two sides gave the structures before and after it. Those could stop at 0.05 eV/Å, so either may be a shelf and no true minimum.", "top_above_the_reactants_eV": {"covered": {"rev-vdW-DF2": 0.7, "r²SCAN+rVV10": 0.78, "optB88-vdW": 0.65, "RPBE": 0.68, "range": "0.13 eV, 19% of their mean size (0.13 eV without RPBE)"}, "clean": {"rev-vdW-DF2": 0.22, "r²SCAN+rVV10": 0.33, "optB88-vdW": 0.14, "RPBE": -0.04}}, "top_above_the_free_molecule_eV": {"covered": {"rev-vdW-DF2": -0.75, "r²SCAN+rVV10": -0.99, "optB88-vdW": -1.03, "RPBE": 1.16, "range": "2.19 eV, 223% of their mean size (0.28 eV without RPBE)", "signs": "differ, but only by RPBE's"}, "clean": {"rev-vdW-DF2": -2.98, "r²SCAN+rVV10": -3.59, "optB88-vdW": -2.95, "RPBE": -0.5}}, "rise_of_the_top_from_the_clean_face_eV": {"rev-vdW-DF2": 2.23, "r²SCAN+rVV10": 2.6, "optB88-vdW": 1.93, "RPBE": 1.66, "range": "0.94 eV, 45% of their mean size (0.67 eV without RPBE)", "signs": "agree"}, "rates": {"about": "By transition-state theory, at kT/h over the highest in free energy of the top and the two sides, with no tunnelling, diffusion or count of equivalent paths. Where two fragments meet, a constant is per site, and is to be multiplied by both coverages. The adsorbate's atoms vibrate harmonically on a rigid slab, with imaginary modes and those under 50 cm⁻¹ raised to that, which understates the entropy of what is loosely bound. They leave out the layer's own vibrations and the entropy of its arrangements. The products apart have no energy here, so no rise to them is counted.", "°C": [200, 300, 400], "forward": {"rev-vdW-DF2_zero_point_change_to_the_top_eV": -0.06, "rev-vdW-DF2_prefactor_over_the_top_at_300_°C_per_s": "3.3e+13", "log10_rate_constant_per_s": {"rev-vdW-DF2": [6.5, 7.8, 8.7], "r²SCAN+rVV10": [5.7, 7.2, 8.2], "optB88-vdW": [7.1, 8.3, 9.1], "RPBE": [6.8, 8.1, 9.0], "range": [1.4, 1.1, 0.9], "range_without_RPBE": [1.4, 1.1, 0.9]}}, "from_the_gas": {"about": "Of an ideal gas that is trapped at every collision, and then either leaves or takes this step, on 15 sites a nm². It assumes a free way to where the path begins, which may be a ready hole in the layer, so the real chance may be orders of magnitude lower.", "collisions_per_site_and_s_at_10_Pa": [4300.0, 3900.0, 3600.0], "log10_chance_per_collision_if_the_way_in_is_free": {"rev-vdW-DF2": [0.0, 0.0, -0.1], "r²SCAN+rVV10": [0.0, 0.0, 0.0], "optB88-vdW": [0.0, 0.0, 0.0], "RPBE": [-17.6, -15.3, -13.6], "range": [17.6, 15.3, 13.6], "range_without_RPBE": [0.0, 0.0, 0.1]}}}, "in_rev-vdW-DF2": {"apart": {"Ir(C2H4)2(acac)*": "no bond to the slab; Ir to a spectator's N"}, "along_the_path": {"before": {"eV_against_the_top_on_the_structures_mesh": -0.08, "parting_Ir1–C11_Å": 2.27, "bonded": "no bond to the slab; Ir to a spectator's N"}, "top": {"eV_against_the_top_on_the_structures_mesh": 0.0, "parting_Ir1–C11_Å": 2.6, "bonded": "no bond to the slab; Ir to a spectator's N"}, "after": {"eV_against_the_top_on_the_structures_mesh": -0.36, "parting_Ir1–C11_Å": 4.91, "bonded": "no bond to the slab; Ir to a spectator's N"}}, "at_the_top": {"bonds_to_the_slab_Å": "none, and the nearest contact is 2.65 Å", "own_bonds_Å": {"Ir1–C2": 2.09, "Ir1–C5": 2.11, "C2–C5": 1.43, "C8–C11": 1.35, "C14–C18": 1.5, "Ir1–O19": 2.12, "C18–O19": 1.3, "C18–C20": 1.4, "C20–C22": 1.41, "C22–C23": 1.51, "Ir1–O27": 2.07, "C22–O27": 1.27}, "bader_charge_e": 0.03, "bader_charges_e": {"Ir1": 0.81, "C2": -0.11, "C5": -0.1, "C8": -0.05, "C11": -0.06, "C14": 0.0, "C18": 0.7, "O19": -1.13, "C20": -0.06, "C22": 0.77, "C23": 0.02, "O27": -1.09}, "work_function_eV": {"the_layer_alone": 3.64, "with_it": 3.55}, "wavenumbers_cm-1": "109i 32 41 49 59 68 76 97 104 106 107 125 131 155 172 189 207 215 228 250 262 277 400 419 434 465 540 542 588 648 663 773 788 796 802 889 899 914 920 933 961 992 999 1008 1011 1014 1014 1176 1183 1183 1194 1251 1309 1345 1346 1383 1402 1410 1419 1421 1425 1436 1455 1505 1533 1574 2904 2950 2968 2971 2981 3008 3037 3038 3039 3045 3056 3067 3095 3115 3146", "to_the_nearest_spectators_Å": ["Ir1–N(l) 2.05", "O19–H(l) 1.75", "O19–H(l) 2.10"], "structure_Å": "Ir1 0.00 0.00 2.92; C2 -0.46 -1.94 3.55; H3 -1.48 -2.27 3.30; H4 -0.19 -2.09 4.60; C5 0.56 -2.00 2.55; H6 1.60 -2.16 2.84; H7 0.32 -2.38 1.55; C8 -0.92 1.02 5.25; H9 -0.60 0.22 5.91; H10 -0.38 1.97 5.33; C11 -1.95 0.86 4.39; H12 -2.33 1.69 3.79; H13 -2.55 -0.06 4.39; C14 1.21 4.24 2.97; H15 2.02 4.78 3.48; H16 0.24 4.63 3.31; H17 1.29 4.44 1.89; C18 1.28 2.76 3.22; O19 0.32 2.08 2.67; C20 2.32 2.21 3.98; H21 3.08 2.91 4.32; C22 2.49 0.86 4.36; C23 3.72 0.47 5.13; H24 3.44 0.23 6.17; H25 4.48 1.26 5.14; H26 4.15 -0.45 4.70; O27 1.67 -0.09 4.14; N(l) -1.53 -0.03 1.55; H(l) 0.73 2.12 0.96; H(l) -1.51 2.94 2.09"}}, "notes": ["Ir(C2H4)2(acac)* is bound differently on the clean face (Ir to 2 Ir; C to 1 Ir (×3); H to 1 Ir; O to 1 Ir (×2)), so the two faces' values are of unlike states.", "On the clean face, the reactants are still whole on both sides of the saddle, so it only changes how they're bound.", "The two faces' tops are bound in unlike ways, so their difference includes a change of path.", "Where a top lies below the reactants or the products, the barrier is only the rise to the higher of those.", "In RPBE the reactant lies above the free molecule at this structure, so barriers and rates from that state mean little there."], "doubts": ["The barrier to getting through the layer from the gas has no estimate here, and may be what limits this step.", "Some of these results are doubtful; see the notes after them."], "notes_on_the_results": {"doubts": ["On PET-MAD 16 of 112 starts of Ir(C2H4)2(acac)* on the clean face broke up, so it may split as it lands. Its state is only the lowest that stayed whole."]}, "run_times": ["a search for a fragment's layers with the learned potential PET-MAD (200 atoms): 4,865 s on 16 vCPUs (AMD EPYC).", "anneals by molecular dynamics, and relaxations with a learned potential, and not DFT (148 atoms): 34 s on one shared H100.", "relaxations with a learned potential, and not DFT (148 atoms): 1 s on one shared H100.", "rev-vdW-DF2 relaxation of a slab in our DFT code, 4 runs (148 atoms): 391 to 1,111 s each on 16 vCPUs (AMD EPYC, Intel Xeon).", "rev-vdW-DF2 single point on a slab in our DFT code, with a search for lower electronic states, 4 runs (148 to 175 atoms): 205 to 1,009 s each on 16 vCPUs (AMD EPYC, Intel Xeon).", "a search for a fragment's poses with the learned potential PET-MAD (147 atoms): 2,318 s on 16 vCPUs (AMD EPYC).", "a search for a step's saddles with the learned potential PET-MAD, 3 runs (147 to 175 atoms): 3,464 to 6,104 s each on 16 vCPUs (AMD EPYC, Intel Xeon).", "a search for a fragment's poses among spectators with the learned potential PET-MAD (175 atoms): 2,893 s on 16 vCPUs (AMD EPYC).", "rev-vdW-DF2 search for a saddle and its ends in our DFT code, with the learned potential PET-MAD choosing the steps, 2 runs (175 atoms): 2,367 to 8,409 s each on 16 vCPUs (Intel Xeon).", "r²SCAN+rVV10 single point on a slab in our DFT code, with a search for lower electronic states, 2 runs (148 to 175 atoms): 312 to 589 s each on 16 vCPUs (AMD EPYC, Intel Xeon).", "optB88-vdW single point on a slab in our DFT code, with a search for lower electronic states, 2 runs (148 to 175 atoms): 103 to 198 s each on 16 vCPUs (AMD EPYC, Intel Xeon).", "RPBE single point on a slab in our DFT code, with a search for lower electronic states, 2 runs (148 to 175 atoms): 74 to 155 s each on 16 vCPUs (AMD EPYC, Intel Xeon).", "rev-vdW-DF2 force constants of an adsorbate by finite differences in our DFT code, 5 runs (175 atoms): 2,927 to 6,625 s each on 16 vCPUs (Intel Xeon)."]}